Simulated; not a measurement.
{"formula": "MnInSn2S5", "space_group": "P2_1", "property": "altermagnetism and spin splitting", "method": {"name": "r²SCAN+rVV10", "program": "dft", "known_error": "Its classing of a given order agreed with a second analysis for all 137 antiferromagnets in our tests, so it is as sure as the calculated order and structure."}, "notes": ["The values leave out spin–orbit coupling.", "The remaining notes are on the crystal's structure and ground state.", "Without a U, the gap in r²SCAN+rVV10 of a compound with moments on an open d shell can be several times too narrow.", "r²SCAN+rVV10 can choose the wrong magnetic order, or give one to a crystal that really has none."], "values": {"is_altermagnet": false, "largest_spin_moment_within_a_sphere_μB": 3.51, "best_other_order_less_best_altermagnet_meV_per_magnetic_atom": -105}, "structure": {"cell": {"a": 3.763, "b": 13.589, "c": 8.516, "beta": 96.21}, "sites": [["Mn", "2a", 0.201, 0, 0.3165], ["In", "2a", 0.3214, 0.3311, 0.8965], ["Sn", "2a", 0.0934, 0.668, 0.8284], ["Sn", "2a", 0.1866, 0.5224, 0.3141], ["S", "2a", 0.1755, 0.6956, 0.1278], ["S", "2a", 0.1793, 0.9589, 0.0509], ["S", "2a", 0.2733, 0.1103, 0.5274], ["S", "2a", 0.2946, 0.4037, 0.6096], ["S", "2a", 0.4183, 0.2895, 0.2078]], "relaxed_in": "r²SCAN+rVV10", "starting_structure": "a calculated one from the Alexandria database"}, "ground_state": {"method": "r²SCAN+rVV10", "program": "dft", "energy_above_hull_meV_per_atom": 110, "magnetic_order": "antiferromagnetic"}, "notes_on_the_results": {"notes": ["In the calculated order, spins are opposed in all of the Mn–Mn pairs at 3.76 Å. The real crystal's pattern can be another.", "It isn't an altermagnet, since a translation takes one spin's atoms to the other's, which makes the two spins' bands the same at every k-point. Of the orders that were searched, the best altermagnet lies 105 meV per Mn higher. That compares the best order of each sort on the structure and k-points of the search's rougher runs, and so leaves out what each gains by relaxing.", "The remaining notes are on the crystal's structure and ground state.", "The crystal's relaxation began in space group Cmc2_1 with 18 atoms in the primitive cell, and didn't keep that symmetry."]}}